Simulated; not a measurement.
{"formula": "Fe3Al2Si", "space_group": "P6_3/mmc", "property": "relaxed structure and formation energy", "method": {"name": "r²SCAN", "program": "dft", "known_error": "On magnetic metals in our tests, it missed measured formation enthalpies by 0.08 eV per atom and volumes by 2% on average. Its competing phases and elements may have used any of our builds. Put on one zero, their energies agreed within 0.13 meV per atom in nine of ten, but about one magnetic run in fifty ended in another state."}, "notes": ["A learned potential took the relaxation's first steps, and DFT finished it. No distortion of lower symmetry was looked for, except any that an order of spins or orbitals brings, so the crystal may be unstable against one.", "The hull is built from a list of measured and predicted phases of these elements, in the same method. Most of those were relaxed by a learned potential and then loosely by DFT, which in a few left the potential's cell as it was.", "In our tests the cohesive energies of 22 transition metals missed by 0.4 eV per atom on average, and a compound carries its elements' errors in proportion.", "The states at the Fermi level are averaged over about 0.1 eV.", "The formation energy is relative to ferromagnetic bcc Fe, fcc Al and diamond Si.", "r²SCAN puts the magnetic metals Cr, Fe and Co too low in energy beside many of their compounds, so one that has been made can seem unstable, most of all where that element is among its competing phases. In our tests, the formation energies of CoSb, Co₂P, Zr₂Co, HfCo₂, FeGe, FeSi and Cr₃Si lay about 0.1 to 0.2 eV per atom above measured ones, but those of Pt's alloys with Cr or Fe (CrPt₃, FePt, FePt₃ and Fe₃Pt) lay about as far below.", "r²SCAN can give a metal moments that are too large, or that the real one lacks, and can choose the wrong order."], "values": {"formation_energy_eV_per_atom": -0.27, "energy_above_hull_meV_per_atom": 0, "cohesive_energy_eV_per_atom": 4.58, "band_gap_eV": 0.0, "states_at_fermi_level_per_eV_per_atom": 0.37, "unenhanced_sommerfeld_coefficient_mJ_per_K2_per_mol_of_atoms": 0.86, "density_g_per_cm3": 5.53, "volume_Å3_per_atom": 12.49, "magnetic_order": "antiferromagnetic", "kind_of_order_is_decided_in_this_method": true, "net_moment_μB_per_formula_unit": 0.0, "dimensions_of_bonding": 3, "is_polar": false, "nearest_neighbours_Å": {"Fe–Si": 2.34, "Fe–Al": 2.69}, "neighbours": {"Fe": "2 Si at 2.34 Å, 4 Fe (2 at 2.36 and 2 at 2.47 Å) and 6 Al (2 at 2.69 and 4 at 2.78 Å) [icosahedron]", "Al": "9 Fe (3 at 2.69 and 6 at 2.78 Å), 4 Al (1 at 2.76 and 3 at 2.95 Å) and 3 Si at 2.83 Å", "Si": "6 Fe at 2.34 Å and 6 Al at 2.83 Å [icosahedron]"}, "shortest_distances_of_other_pairs_Å": {"Si–Si": 3.7}, "lowest_mixture_of_other_formulas": [{"formula": "Fe3Al4", "space_group": "C2/m", "share_of_atoms": 0.42, "formation_energy_eV_per_atom": -0.251, "structure_is_by_analogy": true}, {"formula": "Fe6AlSi5", "space_group": "Immm", "share_of_atoms": 0.4, "formation_energy_eV_per_atom": -0.302, "structure_is_by_analogy": true}, {"formula": "Fe2Al", "space_group": "P-3m1", "share_of_atoms": 0.18, "formation_energy_eV_per_atom": -0.227, "structure_is_from": "Alexandria"}], "energy_above_that_mixture_meV_per_atom": -3}, "structure": {"cell": {"a": 4.834, "c": 7.405}, "sites": [["Fe", "6h", 0.1704, 0.3408, 0.25], ["Al", "4f", "1/3", "2/3", 0.5635], ["Si", "2a", 0, 0, 0]], "relaxed_in": "r²SCAN", "before_relaxation": {"source": "a calculated one from the Alexandria database", "space_group": "P6_3/mmc", "cell": {"a": 4.835, "c": 7.317}, "sites": [["Fe", "6h", 0.1722, 0.3444, 0.25], ["Al", "4f", "1/3", "2/3", 0.5662], ["Si", "2a", 0, 0, 0]]}}, "notes_on_the_results": {"notes": ["Another structure of this formula, one from Alexandria in space group P-3m1, lies 70 meV per atom above the crystal."]}, "run_times": {"relaxation_and_ground_state": ["The learned potential PET-OMat, first guess at the structure, which DFT may not use (12 atoms): 8 s on 4 vCPUs (Intel Xeon).", "r²SCAN single point, 6 runs (12 atoms): from 9 s (100 k-points, spin-polarised) to 19 s (384 k-points, spin-polarised, light settings) on 4 vCPUs (AMD EPYC), summing to 86 s.", "r²SCAN single point, 15 runs (spin-polarised): from 8 s (24 atoms, 192 k-points, light settings) to 60 s (12 atoms, 384 k-points, light settings) on 16 vCPUs (AMD EPYC), summing to 4.5 min.", "r²SCAN relaxation, 4 runs (spin-polarised): from 11 s (12 atoms, 320 k-points, 6 steps) to 25 s (24 atoms, 144 k-points, 7 steps) on 16 vCPUs (AMD EPYC), summing to 68 s.", "r²SCAN single point with band energies (12 atoms, 700 k-points, bands at 138 k-points, spin-polarised): 17 s on 16 vCPUs (AMD EPYC).", "Together these used 1.7 vCPU-hours."]}}